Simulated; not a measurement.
{"formula": "Ba2NH", "space_group": "R-3m", "property": "point defect", "of": {"defect": "interstitial N"}, "method": {"name": "HSE06 supercell at one k-point, with the atoms held where r²SCAN left them after a search in PBEsol, and corrected for its size", "program": "VASP 6.6.1, with our DFT code for the band gap and the permittivities, and pydefect 0.10.1 for the correction"}, "notes": ["Charges from +3 to −3 were calculated, in a supercell of 48 atoms whose images lie 10.8 Å apart. There, at one mean-value k-point, away from Γ, VASP relaxed 24 defect structures with PBEsol, and then, with r²SCAN, the best at each charge that the defect held. A relaxation stops, often at its first step in the second functional, once it is predicted to gain under 4 meV more in the first or 8 meV in the second, and that gain is counted. One that runs out of steps may have up to 50 meV left. The size correction (after Kumagai and Oba) uses a static permittivity of 15 to 105 by axis.", "Each charge's spin was chosen at a k-point that splits degenerate levels, and in PBEsol unless another came close there, so a higher one may be the true one. Only its likeliest places were calculated, so a lower one may have been missed. Only the nearest neighbours are listed, so longer bonds may be left out.", "The remaining notes are on the crystal's structure and ground state.", "A real form can lie above another if it is made at high pressure or temperature. DFT can also misrank two forms, as r²SCAN puts rutile above anatase, and hcp Co above bcc.", "The gap in r²SCAN is typically 20 to 30% too narrow, by our tests."], "caution": "Some of these results are doubtful; see the notes after them.", "values": {"host_band_gap_eV": 1.98, "stable_charges": [2, 1, -1], "further_charges_may_be_stable": true, "transition_levels": [{"charges": "+2/+1", "above_valence_band_eV": 0.29, "below_conduction_band_eV": 1.69}, {"charges": "+1/-1", "above_valence_band_eV": 1.09, "below_conduction_band_eV": 0.89}]}, "structure": {"cell": {"a": 4.008, "c": 20.714}, "sites": [["Ba", "6c", 0, 0, 0.2609], ["N", "3a", 0, 0, 0], ["H", "3b", 0, 0, 0.5]], "relaxed_in": "r²SCAN", "starting_structure": "a measured one from the Crystallography Open Database"}, "ground_state": {"method": "r²SCAN", "program": "our DFT code", "energy_above_hull_meV_per_atom": 13, "magnetic_order": "none"}, "notes_on_the_results": {"notes": ["VASP then ran HSE06 on five of the defect's structures and on the perfect cell, with the atoms held. Those are the states that were stable in r²SCAN or might become so, and the hybrid hasn't tested any other charge. The valence-band top is the perfect cell's highest level, moved by r²SCAN's step from its k-point to the true top, and the gap of 2.0 eV is HSE06's by our DFT code.", "As the Fermi level rises through the gap, the defect's charge goes from +2 to +1, then −1. (+2/+1) lies 0.29 eV above the valence-band top and 1.69 eV below the conduction-band bottom. (+1/−1) lies 1.09 eV above the valence-band top and 0.89 eV below the conduction-band bottom. It takes more than one electron at once, but there the charge 0 lies 0.00 eV higher, so near that a negative U isn't shown.", "Counting from the valence-band top, the study from r²SCAN's energies, in the same gap, has (+3/+2) at 0.28 eV; (+2/+1) at 0.47 eV; (+1/0) at 1.05 eV; (0/−1) at 1.06 eV.", "At a charge of −1, it has 1 N at 1.32 Å. At a charge of +1, with two unpaired electrons and 79% of the atoms' spin on two N, it has 1 N at 1.24 Å. At a charge of +2, with one unpaired electron and 72% of the atoms' spin on two N, it has 1 N at 1.20 Å.", "At a charge of +3, HSE06 leaves a force of 2.9 eV/Å, net of any in the perfect cell, on an atom of a localised state that misses being stable by 0.09 eV, so that state might gain up to some tenths of an eV by relaxing.", "That near the valence-band top, and at so high a charge, (+2/+1) may not lie in the gap at all, given the error of the correction for the cell's size.", "The remaining notes are on the crystal's structure and ground state.", "The crystal lies 13 meV per atom above another structure of this formula, one from OQMD in space group P-3m1."], "on_the_method": {"known_error": "This sort of defect wasn't checked systematically, but donors' levels deeper than 0.1 eV were 0.3 eV from measured ones on average, and anion vacancies' 0.5 eV."}}, "run_times": {"this_property": ["Our DFT code, r²SCAN single point, 2 runs (4 atoms): 6 s (108 k-points) and 7 s (400 k-points) on 4 vCPUs (AMD EPYC).", "Our DFT code, HSE06 single point with band energies (4 atoms, 196 k-points, bands at 5 k-points): 43 s on 16 vCPUs (AMD EPYC).", "Our DFT code, r²SCAN single point with band energies (4 atoms, 196 k-points, bands at 4 k-points): 6 s on 4 vCPUs (AMD EPYC).", "Our DFT code, r²SCAN DFPT Γ-point phonons, permittivity and Born charges with their ground state (4 atoms, 196 k-points, further k-points of its own for the field's response): 27 s on 4 vCPUs (AMD EPYC).", "Our DFT code, r²SCAN DFPT Γ-point phonons with their ground state (4 atoms, 784 k-points): 12 s on 16 vCPUs (AMD EPYC).", "pydefect, finite-size charge corrections, 32 runs: 2 to 3 s each on 4 vCPUs (AMD EPYC), summing to 70 s.", "Its runs, timed or not, include those on the perfect crystal, and the semilocal search for the defect's structures."]}}